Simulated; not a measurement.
{"series": "on several surfaces: first Zr(NMe₂)₄ binds at X–H and loses NMe₂ as HNMe₂; then the grafted group loses NMe₂ as HNMe₂ to another X–H; and in this step the grafted group loses NMe₂ as HNMe₂ to another X–H", "what_changes": "the surface", "about": "These values are gathered from the members' own records, and the series may have further members that aren't given here. A pair of members is compared in the methods that have both. The methods disagree on it if two put it in opposite orders, each by more than any stated margin, and it's otherwise too close to tell if one is within that margin. Signs are counted likewise. A percentage is null where the mean size is within the margin. Agreement between methods doesn't show that they're right.", "quantities": [{"quantity": "the largest rise on the whole way from the reactants to the products, any desorption included, in eV", "methods_and_checks": [{"for": ["amorphous SiO₂ with 4.1 OH per nm²"], "about": "Plane-wave PAW DFT on slabs in the DFT code, with no zero-point terms. A learned potential proposed the structures, r²SCAN+rVV10 converged them, and any other method is a single point on those. This sort of step missed our check against measurements. Against 4 measured apparent activation energies, of silanes with silica's OH and of water with Al–CH₃, with zero-point terms added, r²SCAN+rVV10 was off by 0.27 eV on average (31% of their mean size), and too low in 2. On the same structures the error was 0.26 eV (30%) in HSE06-D3(BJ), 0.28 eV (33%) in rev-vdW-DF2, 0.48 eV (56%) in RPBE. Of 5 differences over 0.3 eV between those cases, r²SCAN+rVV10 had the right sign in 3, and was off by 0.45 eV (55%) on average. One reference was measured in supercritical CO₂, and one is our slope through two measured rates. No barrier of a metal precursor, or on a nitride, was checked. As a rough test of energies, one molecule's ligand exchanges in r²SCAN+rVV10 released this share of a whole cycle's measured heat, which includes the film's condensation: 72% for Al₂O₃. RPBE has no dispersion term, so can put a state that dispersion binds, as it does a large adsorbed molecule, far too high. The methods' agreement is therefore also counted without it. A value “on a cluster” is a hybrid's on the slab, corrected to the named method on a cluster that is cut from it, and so isn't independent of that hybrid's."}, {"for": ["hydroxylated monoclinic ZrO₂(-111), with 4.5 bridging OH per nm²"], "about": "Plane-wave PAW DFT on slabs in the DFT code, with no zero-point terms. A learned potential proposed the structures, r²SCAN+rVV10 converged them, and any other method is a single point on those. This sort of step missed our check against measurements. Against 4 measured apparent activation energies, of silanes with silica's OH and of water with Al–CH₃, with zero-point terms added, r²SCAN+rVV10 was off by 0.27 eV on average (31% of their mean size), and too low in 2. On the same structures the error was 0.26 eV (30%) in HSE06-D3(BJ), 0.28 eV (33%) in rev-vdW-DF2, 0.48 eV (56%) in RPBE. Of 5 differences over 0.3 eV between those cases, r²SCAN+rVV10 had the right sign in 3, and was off by 0.45 eV (55%) on average. One reference was measured in supercritical CO₂, and one is our slope through two measured rates. No barrier of a metal precursor, or on a nitride, was checked. As a rough test of energies, one molecule's ligand exchanges in r²SCAN+rVV10 released this share of a whole cycle's measured heat, which includes the film's condensation: 72% for Al₂O₃. RPBE has no dispersion term, so can put a state that dispersion binds, as it does a large adsorbed molecule, far too high. The methods' agreement is therefore also counted without it."}], "members": [{"member": "amorphous SiO₂ with 4.1 OH per nm²", "note": "No saddle was found. Its own record lists a doubt. Its step draws two distant sites together, and its energies may be far lower at a closer pair. Its first exchange was kept to paired silanols, and so may be at another site than that exchange's own record has. It lies at whichever site of one amorphous patch its own search chose, so a difference from another member can be that of their sites.", "r²SCAN+rVV10": 1.05, "CCSD(T) on a cluster": 1.12, "HSE06-D3(BJ)": 0.99, "rev-vdW-DF2": 0.96, "RPBE": 0.28, "ωB97M-V": 1.06}, {"member": "hydroxylated monoclinic ZrO₂(-111), with 4.5 bridging OH per nm²", "note": "Its own record lists a doubt. Its largest rise ends at a product far above its lowest.", "r²SCAN+rVV10": 1.79, "HSE06-D3(BJ)": 1.8, "rev-vdW-DF2": 1.63, "RPBE": 1.09, "ωB97M-V": 1.9}], "agreement": {"margin": 0.03, "all methods but CCSD(T) on a cluster and RPBE": {"on_each_member's_sign": {"agree": 2, "disagree": 0}, "on_each_pair's_order": {"agree": 1, "disagree": 0}}, "all methods": {"on_each_member's_sign": {"agree": 2, "disagree": 0}, "on_each_pair's_order": {"agree": 1, "disagree": 0}}, "HSE06-D3(BJ) against r²SCAN+rVV10": {"on_each_member's_sign": {"agree": 2, "disagree": 0}, "on_each_pair's_order": {"agree": 1, "disagree": 0}, "mean_difference": -0.025, "mean_absolute_difference_as_percent_of_the_mean_size": 2.5, "mean_absolute_difference_in_changes_between_members_as_percent_of_their_mean_size": 9.5}, "rev-vdW-DF2 against r²SCAN+rVV10": {"on_each_member's_sign": {"agree": 2, "disagree": 0}, "on_each_pair's_order": {"agree": 1, "disagree": 0}, "mean_difference": -0.125, "mean_absolute_difference_as_percent_of_the_mean_size": 8.8, "mean_absolute_difference_in_changes_between_members_as_percent_of_their_mean_size": 9.5}, "ωB97M-V against r²SCAN+rVV10": {"on_each_member's_sign": {"agree": 2, "disagree": 0}, "on_each_pair's_order": {"agree": 1, "disagree": 0}, "mean_difference": 0.06, "mean_absolute_difference_as_percent_of_the_mean_size": 4.2, "mean_absolute_difference_in_changes_between_members_as_percent_of_their_mean_size": 13.5}, "RPBE against r²SCAN+rVV10": {"on_each_member's_sign": {"agree": 2, "disagree": 0}, "on_each_pair's_order": {"agree": 1, "disagree": 0}, "mean_difference": -0.735, "mean_absolute_difference_as_percent_of_the_mean_size": 51.8, "mean_absolute_difference_in_changes_between_members_as_percent_of_their_mean_size": 9.5}}}, {"quantity": "the reaction energy, in eV", "methods_and_checks": [{"for": ["amorphous SiO₂ with 4.1 OH per nm²"], "about": "Plane-wave PAW DFT on slabs in the DFT code, with no zero-point terms. A learned potential proposed the structures, r²SCAN+rVV10 converged them, and any other method is a single point on those. This sort of step missed our check against measurements. Against 4 measured apparent activation energies, of silanes with silica's OH and of water with Al–CH₃, with zero-point terms added, r²SCAN+rVV10 was off by 0.27 eV on average (31% of their mean size), and too low in 2. On the same structures the error was 0.26 eV (30%) in HSE06-D3(BJ), 0.28 eV (33%) in rev-vdW-DF2, 0.48 eV (56%) in RPBE. Of 5 differences over 0.3 eV between those cases, r²SCAN+rVV10 had the right sign in 3, and was off by 0.45 eV (55%) on average. One reference was measured in supercritical CO₂, and one is our slope through two measured rates. No barrier of a metal precursor, or on a nitride, was checked. As a rough test of energies, one molecule's ligand exchanges in r²SCAN+rVV10 released this share of a whole cycle's measured heat, which includes the film's condensation: 72% for Al₂O₃. RPBE has no dispersion term, so can put a state that dispersion binds, as it does a large adsorbed molecule, far too high. The methods' agreement is therefore also counted without it. A value “on a cluster” is a hybrid's on the slab, corrected to the named method on a cluster that is cut from it, and so isn't independent of that hybrid's."}, {"for": ["hydroxylated monoclinic ZrO₂(-111), with 4.5 bridging OH per nm²"], "about": "Plane-wave PAW DFT on slabs in the DFT code, with no zero-point terms. A learned potential proposed the structures, r²SCAN+rVV10 converged them, and any other method is a single point on those. This sort of step missed our check against measurements. Against 4 measured apparent activation energies, of silanes with silica's OH and of water with Al–CH₃, with zero-point terms added, r²SCAN+rVV10 was off by 0.27 eV on average (31% of their mean size), and too low in 2. On the same structures the error was 0.26 eV (30%) in HSE06-D3(BJ), 0.28 eV (33%) in rev-vdW-DF2, 0.48 eV (56%) in RPBE. Of 5 differences over 0.3 eV between those cases, r²SCAN+rVV10 had the right sign in 3, and was off by 0.45 eV (55%) on average. One reference was measured in supercritical CO₂, and one is our slope through two measured rates. No barrier of a metal precursor, or on a nitride, was checked. As a rough test of energies, one molecule's ligand exchanges in r²SCAN+rVV10 released this share of a whole cycle's measured heat, which includes the film's condensation: 72% for Al₂O₃. RPBE has no dispersion term, so can put a state that dispersion binds, as it does a large adsorbed molecule, far too high. The methods' agreement is therefore also counted without it."}], "members": [{"member": "amorphous SiO₂ with 4.1 OH per nm²", "note": "Its own record lists a doubt. Its step draws two distant sites together, and its energies may be far lower at a closer pair. Its first exchange was kept to paired silanols, and so may be at another site than that exchange's own record has. It lies at whichever site of one amorphous patch its own search chose, so a difference from another member can be that of their sites.", "r²SCAN+rVV10": 0.04, "HSE06-D3(BJ)": 0.2, "rev-vdW-DF2": 0.1, "RPBE": -0.36, "ωB97M-V": -0.01}, {"member": "hydroxylated monoclinic ZrO₂(-111), with 4.5 bridging OH per nm²", "note": "Its own record lists a doubt. Its largest rise ends at a product far above its lowest.", "r²SCAN+rVV10": 1.03, "HSE06-D3(BJ)": 1.07, "rev-vdW-DF2": 0.85, "RPBE": -0.2, "ωB97M-V": 1.11}], "agreement": {"margin": 0.03, "all methods but RPBE": {"on_each_member's_sign": {"agree": 1, "disagree": 0, "too_close_to_tell": 1}, "on_each_pair's_order": {"agree": 1, "disagree": 0}}, "all methods": {"on_each_member's_sign": {"agree": 0, "disagree": 2}, "on_each_pair's_order": {"agree": 1, "disagree": 0}}, "HSE06-D3(BJ) against r²SCAN+rVV10": {"on_each_member's_sign": {"agree": 2, "disagree": 0}, "on_each_pair's_order": {"agree": 1, "disagree": 0}, "mean_difference": 0.1, "mean_absolute_difference_as_percent_of_the_mean_size": 18.7, "mean_absolute_difference_in_changes_between_members_as_percent_of_their_mean_size": 12.1}, "rev-vdW-DF2 against r²SCAN+rVV10": {"on_each_member's_sign": {"agree": 2, "disagree": 0}, "on_each_pair's_order": {"agree": 1, "disagree": 0}, "mean_difference": -0.06, "mean_absolute_difference_as_percent_of_the_mean_size": 22.4, "mean_absolute_difference_in_changes_between_members_as_percent_of_their_mean_size": 24.2}, "ωB97M-V against r²SCAN+rVV10": {"on_each_member's_sign": {"agree": 1, "disagree": 0, "too_close_to_tell": 1}, "on_each_pair's_order": {"agree": 1, "disagree": 0}, "mean_difference": 0.015, "mean_absolute_difference_as_percent_of_the_mean_size": 12.1, "mean_absolute_difference_in_changes_between_members_as_percent_of_their_mean_size": 13.1}, "RPBE against r²SCAN+rVV10": {"on_each_member's_sign": {"agree": 0, "disagree": 2}, "on_each_pair's_order": {"agree": 1, "disagree": 0}, "mean_difference": -0.815, "mean_absolute_difference_as_percent_of_the_mean_size": 152.3, "mean_absolute_difference_in_changes_between_members_as_percent_of_their_mean_size": 83.8}}}]}